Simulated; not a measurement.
{"property": "how strain changes a hop's barrier", "host": "zinc-blende BN", "formula": "BN", "defect": "an interstitial O", "symbol": "O_i", "method": "Plane-wave PAW DFT, in a supercell of 256 sites with one k-point away from Γ, Gaussian smearing of 0.01 eV and no symmetry, at 0 K and without vibrations, dispersion or spin–orbit coupling. The starts are the lowest form and the highest saddle of the lowest path for long-range travel that a search with elastic bands had found in r²SCAN, without strain and with an older build. r²SCAN relaxed the atoms to 0.005 eV/Å without strain, and to 0.01 at each strain of the series. The saddle, to twice those forces, came from a minimum-mode search that tested its curvature and order once but not its ends, and was mostly followed by relaxations across that mode and our own Newton steps along it. HSE06 and PBEsol each moved the atoms again, without strain. Each method has its own lattice and elastic constants, and its cutoff's middle is 570 eV in r²SCAN, 510 eV in HSE06 and 510 eV in PBEsol. Each relaxed cell was searched for lower electronic states. A strained one starts from the unstrained structure and magnetic order, so another form may come lower under strain. Dipoles come from the stress less the perfect supercell's, averaged over the defect's own symmetry.", "known_error": "This kind missed its check against measurements. The main methods missed five measured migration volumes, all small, by 93% of their mean size on average. Only one was in a host with a gap, germanium, where r²SCAN has the right sign but over twice the size. No saddle's anisotropy was checked. A migration volume can depend on the supercell's size, mostly in oxides and Ge. In r²SCAN a larger supercell changed 13 of 77 migration volumes by over 10% and 0.5 Å³, with a median of 19% among those. Ten of them were among the 32 in oxides, and two among the five in Ge.", "definitions": "Strain and stress are positive in tension. The conventional cell's a lies along x and its b in the plane of x and y, and tensors are listed as xx, yy, zz, yz, xz and xy. The elastic dipole is minus the formation energy's slope in the strain, with the atoms' chemical potentials fixed. The relaxation volume is that energy's slope in the pressure, where 1 Å³ is 6.24 meV/GPa. It's the crystal's change of volume at a fixed number of sites. An atom's listed neighbours are only its nearest, and may leave out bonds that are over about a tenth longer. The barrier is the saddle's energy over the lowest form's, which needn't lie beside it, and leaves out the defect's formation. The migration dipole is the saddle's less the mean over the lowest form's orientations, and a positive migration volume means that pressure raises the barrier. Under biaxial strain the crystal is a film on the named plane with a free face, and under uniaxial stress a bar along the named direction with free sides, both by linear elasticity. Slopes are for the printed orientation under each equivalent plane or direction. The series takes at each sign the one that lowers the energy most, as if the defect could turn, and does so for the form and the saddle separately, so it gives the easiest copy of this hop, which needn't be enough for long-range travel. The barrier's slopes hold only while a strain splits the lowest form's orientations by less than kT.", "notes": ["This charge needn't be the stable one at a given Fermi level.", "The series changes the barrier by more than the margin at which the search met another form. No such rival was strained, so at the larger strains this needn't be the barrier to travel."], "host_crystal": {"space_group": "F-43m", "a_b_c_Å": {"r²SCAN": [3.61, 3.61, 3.61], "HSE06": [3.596, 3.596, 3.596], "PBEsol": [3.606, 3.606, 3.606]}, "volume_per_atom_Å3": {"r²SCAN": 5.88, "HSE06": 5.81, "PBEsol": 5.86}, "bulk_modulus_GPa": {"r²SCAN": 390, "HSE06": 404, "PBEsol": 386}, "elastic_constants_in_r²SCAN_GPa": {"C11": 823, "C12": 174, "C44": 467}, "band_gap_eV": {"r²SCAN": 5.0, "HSE06": 5.8, "PBEsol": 4.29}, "gap_under_pressure_meV_per_GPa": {"r²SCAN": 3.3, "HSE06": 3.3, "PBEsol": 2.7}}, "lowest_form": {"charge": 0, "net_spin_μB": 0, "structure_in_r²SCAN": {"point_group_within_0.04_Å": "mm2", "in_words": "One O has 1 N at 1.31 Å and 2 B at 1.44 Å, and lies 0.70 Å from a site of N, which in the perfect crystal has 4 neighbours at a mean 1.56 Å. One N has 1 O at 1.31 Å and 2 B at 1.42 Å, and lies 0.61 Å from a site of N, which in the perfect crystal has 4 neighbours at a mean 1.56 Å.", "nearest_atoms_Å": ["N 0.00 0.00 -0.66", "O 0.00 0.00 0.66", "B 0.94 -0.94 -1.15", "B -0.94 0.94 -1.15", "B -0.97 -0.97 1.09", "B 0.97 0.97 1.09"]}, "Bader_charges_and_volumes_in_r²SCAN": "O -1.22 e and 7.0 Å³; N -1.26 e and 7.8 Å³; the perfect host's B +2.26 e and 1.5 Å³; the perfect host's N -2.26 e and 10.3 Å³", "elastic_dipole_eV": {"r²SCAN": [15.4, 15.4, 44.6, 0.0, 0.0, 0.2], "HSE06": [15.5, 15.5, 44.7, 0.0, 0.0, 0.0], "PBEsol": [15.0, 15.0, 42.9, 0.0, 0.0, 0.0]}, "relaxation_volume_Å3": {"r²SCAN": 10.3, "HSE06": 10.0, "PBEsol": 10.1}}, "saddle": {"charge": 0, "net_spin_μB": 0, "structure_in_r²SCAN": {"point_group_within_0.04_Å": "mm2", "in_words": "One O lies between the sites, with 1 B at 1.29 Å. One B has 1 O at 1.29 Å and 2 N at 1.44 Å, and lies 0.44 Å from a site of B, which in the perfect crystal has 4 neighbours at a mean 1.56 Å. The host's other largest moves are N by 0.40 Å and N by 0.40 Å.", "nearest_atoms_Å": ["B 0.65 0.00 0.00", "O -0.65 0.00 0.00", "N 1.24 -0.93 0.93", "N 1.24 0.93 -0.93", "N -0.85 1.16 1.16", "N -0.85 -1.16 -1.16"]}, "Bader_charges_and_volumes_in_r²SCAN": "O -1.02 e and 7.1 Å³; B +2.37 e and 1.3 Å³", "elastic_dipole_eV": {"r²SCAN": [34.3, 25.5, 25.5, 18.6, 0.0, 0.0], "HSE06": [34.0, 25.6, 25.6, 18.3, 0.0, 0.0], "PBEsol": [32.9, 24.6, 24.6, 17.4, 0.0, 0.0]}, "relaxation_volume_Å3": {"r²SCAN": 11.7, "HSE06": 11.2, "PBEsol": 11.4}}, "hop": {"largest_moves_between_its_ends": "O by (-0.6, 0.6, 1.1) Å", "barrier_eV": {"r²SCAN": 2.17, "HSE06": 2.58, "PBEsol": 2.01}, "migration_dipole_eV": {"r²SCAN": [9.2, 0.3, 0.3, 18.6, 0.0, 0.0], "HSE06": [8.7, 0.3, 0.3, 18.3, 0.0, 0.0], "PBEsol": [8.6, 0.3, 0.3, 17.4, 0.0, 0.0]}, "migration_volume_Å3": {"r²SCAN": 1.3, "HSE06": 1.2, "PBEsol": 1.3}, "slopes_of_the_barrier": {"meV_per_%_of_biaxial_strain": {"(0 0 1), (0 1 0)": {"r²SCAN": -93, "HSE06": -89, "PBEsol": -88}, "(1 0 0)": {"r²SCAN": 32, "HSE06": 32, "PBEsol": 34}}, "meV_per_%_of_strain_under_uniaxial_stress": {"[1 1 0], [1 -1 0], [1 0 -1], [1 0 1]": {"r²SCAN": -47, "HSE06": -45, "PBEsol": -44}, "[0 1 1]": {"r²SCAN": -169, "HSE06": -166, "PBEsol": -155}, "[0 1 -1]": {"r²SCAN": 201, "HSE06": 198, "PBEsol": 189}}}, "classical_rates_with_an_assumed_prefactor_of_1e13_per_s": {"at_400_°C": {"log10_of_hops_per_s": {"r²SCAN": -3.2, "HSE06": -6.3, "PBEsol": -2.1}, "factor_at_1_GPa_of_pressure": {"r²SCAN": 0.87, "HSE06": 0.88, "PBEsol": 0.87}, "range_of_the_methods_in_decades": 4.3}}}, "agreement_of_the_methods": "Each of the defect's volumes and slopes has 3 methods. Of the 8 that aren't close to zero, they agree on every sign, and their range is a median 6% of the largest size.", "series_in_r²SCAN": {"hydrostatic_pressure": {"volume_change_%": [-1.5, 0.0, 1.5], "pressure_GPa": [6.04, 0.0, -5.69], "lowest_form": {"change_in_formation_energy_meV": [383, 0, -372], "mean_distance_from_O_to_its_1_nearest_N_Å": [1.305, 1.309, 1.314]}, "saddle": {"change_in_formation_energy_meV": [432, 0, -421], "mean_distance_from_O_to_its_1_nearest_B_Å": [1.289, 1.293, 1.296]}, "barrier_eV": [2.218, 2.169, 2.12]}, "biaxial_strain_on_(0 0 1)_unless_another_is_named": {"strain_%": [-2.0, -1.0, 0.0, 1.0, 2.0], "stress_GPa": [-19.91, -9.59, 0.0, 8.9, 17.17], "volume_change_per_unit_strain": 1.58, "lowest_form": {"plane": ["(0 0 1)", "(0 0 1)", null, "(0 1 0)", "(0 1 0)"], "change_in_formation_energy_meV": [234, 118, 0, -526, -1036], "mean_distance_from_O_to_its_1_nearest_N_Å": [1.299, 1.304, 1.309, 1.314, 1.318]}, "saddle": {"plane": ["(1 0 0)", "(1 0 0)", null, "(0 0 1)", "(0 0 1)"], "change_in_formation_energy_meV": [756, 371, 0, -488, -970], "mean_distance_from_O_to_its_1_nearest_B_Å": [1.291, 1.292, 1.293, 1.298, 1.303]}, "barrier_eV": [2.692, 2.422, 2.169, 2.208, 2.235]}, "uniaxial_stress_along_[1 1 0]_unless_another_is_named": {"strain_%": [-1.0, 0.0, 1.0], "stress_GPa": [-9.6, 0.0, 8.99], "volume_change_per_unit_strain": 0.79, "lowest_form": {"direction": ["[1 -1 0]", null, "[1 0 -1]"], "change_in_formation_energy_meV": [58, 0, -268], "mean_distance_from_O_to_its_1_nearest_N_Å": [1.307, 1.309, 1.312]}, "saddle": {"direction": ["[0 1 -1]", null, "[0 1 1]"], "change_in_formation_energy_meV": [-2, 0, -361], "mean_distance_from_O_to_its_1_nearest_B_Å": [1.292, 1.293, 1.293]}, "barrier_eV": [2.109, 2.169, 2.075]}}, "run_times": ["r²SCAN relaxation and search for lower states of the perfect supercell, in the DFT code (256 atoms): 100 s on 8 vCPUs (AMD EPYC).", "r²SCAN relaxation and search for lower states, in the DFT code (257 atoms): 186 s on 8 vCPUs (AMD EPYC).", "r²SCAN relaxations and searches for lower states under strain of the perfect supercell, in the DFT code, 8 runs (256 atoms): 153 to 431 s each on 8 vCPUs (AMD EPYC).", "r²SCAN relaxations and searches for lower states under strain, in the DFT code (257 atoms): 923 s on 8 vCPUs (AMD EPYC).", "r²SCAN saddle search and search for lower states, in the DFT code (257 atoms): 501 s on 8 vCPUs (AMD EPYC).", "r²SCAN saddle searches and searches for lower states under strain, in the DFT code (257 atoms): 935 s on 8 vCPUs (AMD EPYC).", "HSE06 relaxation and search for lower states of the perfect supercell, in the DFT code (256 atoms): 29 s on one H200.", "HSE06 relaxation and search for lower states, in the DFT code (257 atoms): 26 s on one H200.", "HSE06 saddle search and search for lower states, in the DFT code (257 atoms): 27 s on one H200.", "PBEsol relaxation and search for lower states of the perfect supercell, in the DFT code (256 atoms): 63 s on 8 vCPUs (AMD EPYC).", "PBEsol relaxation and search for lower states, in the DFT code (257 atoms): 99 s on 8 vCPUs (AMD EPYC).", "PBEsol saddle search and search for lower states, in the DFT code (257 atoms): 87 s on 8 vCPUs (AMD EPYC)."]}